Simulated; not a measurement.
{"formula": "CaZrPt", "space_group": "P4/nmm", "property": "relaxed structure and formation energy", "method": {"name": "r²SCAN", "program": "dft", "known_error": "On alloys and other crystals with few anions or none in our tests, it missed measured formation enthalpies by 0.05 eV per atom and volumes by 1.5% on average. Its competing phases and elements may have used any of our builds. Put on one zero, their energies agreed within 0.13 meV per atom in nine of ten, but about one magnetic run in fifty ended in another state."}, "notes": ["A learned potential took the relaxation's first steps, and DFT finished it. No distortion of lower symmetry was looked for, except any that an order of spins or orbitals brings, so the crystal may be unstable against one.", "The values with spin–orbit coupling rest on a further run, with no atom moved. All the others leave it out.", "The hull is built from a list of measured and predicted phases of these elements, in the same method. Most of those were relaxed by a learned potential and then loosely by DFT, which in a few left the potential's cell as it was.", "In our tests the cohesive energies of 22 transition metals missed by 0.4 eV per atom on average, and a compound carries its elements' errors in proportion.", "The states at the Fermi level are averaged over about 0.1 eV.", "The formation energy is relative to fcc Ca, ω-Zr (lower in r²SCAN than its usual form) and fcc Pt.", "Our list of phases has no other structure of this formula, so none was compared."], "structure": {"origin_choice": 2, "cell": {"a": 4.694, "c": 6.978}, "sites": [["Ca", "2c", 0.25, 0.25, 0.3753], ["Zr", "2a", 0.75, 0.25, 0], ["Pt", "2c", 0.25, 0.25, 0.813]], "relaxed_in": "r²SCAN", "before_relaxation": {"source": "a calculated one from the Alexandria database", "space_group": "P4/nmm", "origin_choice": 2, "cell": {"a": 4.702, "c": 7.017}, "sites": [["Ca", "2c", 0.25, 0.25, 0.3731], ["Zr", "2a", 0.75, 0.25, 0], ["Pt", "2c", 0.25, 0.25, 0.8097]]}}, "values": {"formation_energy_eV_per_atom": -0.818, "energy_above_hull_meV_per_atom": 17, "cohesive_energy_eV_per_atom": 5.3, "band_gap_eV": 0.0, "states_at_fermi_level_per_eV_per_atom": 0.74, "unenhanced_sommerfeld_coefficient_mJ_per_K2_per_mol_of_atoms": 1.73, "density_g_per_cm3": 7.05, "volume_Å3_per_atom": 25.63, "magnetic_order": "none", "formation_energy_with_spin_orbit_eV_per_atom": -0.817, "band_gap_with_spin_orbit_eV": 0.0, "states_at_fermi_level_with_spin_orbit_per_eV_per_atom": 0.82, "dimensions_of_bonding": 3, "is_polar": false, "nearest_neighbours_Å": {"Zr–Pt": 2.69, "Ca–Pt": 3.05}, "neighbours": {"Ca": "5 Pt (1 at 3.05 and 4 at 3.57 Å), 4 Zr at 3.52 Å and 4 Ca at 3.75 Å", "Zr": "4 Pt at 2.69 Å, 4 Zr at 3.32 Å and 4 Ca at 3.52 Å [distorted cuboctahedron]", "Pt": "4 Zr at 2.69 Å and 5 Ca (1 at 3.05 and 4 at 3.57 Å)"}, "lowest_mixture_of_other_formulas": [{"formula": "Ca5Pt2", "space_group": "C2/c", "share_of_atoms": 0.467, "formation_energy_eV_per_atom": -0.738, "structure_is_from": "the Materials Project"}, {"formula": "Zr2Pt", "space_group": "I4/mcm", "share_of_atoms": 0.4, "formation_energy_eV_per_atom": -0.825, "structure_is_by_analogy": true}, {"formula": "ZrPt", "space_group": "Cmcm", "share_of_atoms": 0.133, "formation_energy_eV_per_atom": -1.207, "structure_is_from": "the Materials Project"}], "energy_above_that_mixture_meV_per_atom": 17}, "notes_on_the_results": {"notes": ["No lower state came from starting with parallel or opposed spins."]}, "run_times": {"relaxation_and_ground_state": ["The learned potential PET-MAD, first guess at the structure, which DFT may not use (6 atoms): 12 s on 4 vCPUs (AMD EPYC).", "r²SCAN single point, 12 runs: from 8 s (6 atoms, 216 k-points, light settings) to 29 s (12 atoms, 108 k-points, spin-polarised, light settings) on 4 vCPUs (AMD EPYC), summing to 3.2 min.", "r²SCAN relaxation (6 atoms, 256 k-points, 5 steps): 17 s on 4 vCPUs (AMD EPYC).", "r²SCAN single point with band energies (6 atoms, 294 k-points, bands at 157 k-points): 11 s on 4 vCPUs (Intel Xeon).", "r²SCAN single point with density of states (6 atoms, 108 k-points, 864-point k-mesh for the density of states): 8 s on 4 vCPUs (Intel Xeon).", "r²SCAN+SOC single point with density of states (6 atoms, 108 k-points, 864-point k-mesh for the density of states): 15 s on 16 vCPUs (AMD EPYC).", "Together these used 20 vCPU-minutes."]}}